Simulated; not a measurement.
{"formula": "YMgInTe3", "space_group": "Cmcm", "property": "band gap", "method": {"name": "HSE06, without phonons or spin–orbit coupling, but for the values that name the coupling", "program": "dft", "known_error": "In our tests on 150 semiconductors to which it gave 1 to 4 eV, HSE06 missed the measured gap by 0.3 eV on average, and was up to about 1 eV too narrow in ionic ones."}, "notes": ["HSE06's band edges were sought on its k-mesh, at points where the ground state's bands lie at or near their edges, and where its own levels pointed to a narrower gap. So a place that symmetry doesn't fix is usually taken from those bands, and is only rough.", "The change that spin–orbit coupling makes to the gap is from HSE06 made self-consistent with it.", "In our tests on 16 gaps under 4 eV, HSE06 with the coupling was 0.2 eV narrower than measured on average, and it can be 1 eV narrower in an ionic crystal.", "Coordinates of k are in the reciprocal axes of the conventional cell."], "structure": {"cell": {"a": 4.444, "b": 14.933, "c": 11.675}, "sites": [["Y", "4a", 0, 0, 0], ["Mg", "4c", 0, 0.4628, 0.25], ["In", "4c", 0, 0.7542, 0.25], ["Te", "4c", 0, 0.0774, 0.25], ["Te", "8f", 0, 0.3616, 0.0539]], "relaxed_in": "r²SCAN+rVV10", "starting_structure": "a calculated one from the Open Quantum Materials Database"}, "values": {"band_gap_eV": 1.63, "gap_type": "indirect", "valence_top_at": "near k = (0, 0.52, 0)", "conduction_bottom_at": "zone-boundary point k = (0.5, 0.5, 0)", "least_direct_gap_eV": 1.84, "least_direct_gap_at": "near k = (0, 0.67, 0)", "band_gap_with_spin_orbit_eV": 1.52, "least_direct_gap_with_spin_orbit_eV": 1.74}, "ground_state": {"method": "r²SCAN+rVV10", "program": "dft", "energy_above_hull_meV_per_atom": 65, "band_gap_eV": 1.33, "band_gap_with_spin_orbit_eV": 1.24, "magnetic_order": "none"}, "run_times": {"this_property": ["HSE06 single point with band energies (12 atoms, 48 k-points, bands at 2 k-points): 24 s on 32 vCPUs (AMD EPYC).", "HSE06 single point with band energies (12 atoms, 12 k-points, bands at 3 k-points): 13 s on 16 vCPUs (AMD EPYC).", "HSE06+SOC single point with band energies (12 atoms, 12 k-points, bands at 3 k-points): 48 s on 32 vCPUs (AMD EPYC).", "Together these used 42 vCPU-minutes."]}}